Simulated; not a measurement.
{"subject": "Diffusion of one Rh adatom at an A step (with a square microfacet) of Hf(0001)", "series": ["Adatoms at an A step (with a square microfacet) of Hf(0001), in which the adatom changes", "Rh adatoms at an A step (with a square microfacet) of metals' close-packed faces, in which the substrate's metal changes"], "substrate": "The cell has Hf₁₀₈ and one adatom, in 9.48 × 22.45 Å at 90°, and is 25.9 Å high. It was cut from the hcp crystal (a = 3.160 Å in PBEsol, and r²SCAN+rVV10's c/a of 1.577), with close-packed rows along x, and its lowest 54 atoms are held. The slab is the vicinal (1 0 -1 8) face, whose straight steps have no kinks and lie only four or five rows apart. The clean slab was relaxed in each semilocal method, also from one random shake, which found nothing lower by over 0.02 eV. No other reconstruction was tried, whatever the real face does.", "method": {"PBEsol": "Plane-wave PAW in the DFT code, with a cutoff of 420 eV (the middle of a smooth one), 4 × 2 k-points shifted off Γ, Gaussian smearing of 0.15 eV extrapolated to zero, and a dipole correction. Sites and saddles were run without spin, unless a test of each found a lower magnetic state. Each site and saddle is converged to 0.03 eV/Å on DFT's own forces, and each saddle's DFT curvature along its path is negative or nearly zero, unless a doubt says otherwise. Forces had an SCF tolerance of 1e-6 eV an atom, which is looser than the default. Each energy had the default, and the program's search for lower electronic states. In a magnetic slab that search keeps the order of the slab's moments.", "r²SCAN+rVV10": "Converged in the same way at its own lattice constant (+0.8%), with a cutoff of 450 eV. Its points began at PBEsol's, and it had no search of its own for other sites or paths.", "RPBE": "Converged in the same way at its own lattice constant (+2.3%), with a cutoff of 420 eV. Its points began at PBEsol's, and it had no search of its own for other sites or paths.", "search": "The learned potential PET-MAD-S v1.6.0 and then PET-OMAD-S v1.0.0, corrected to this case's 36 PBEsol points, proposed the structures. From 21 unlike places it found 5 sites and traced 4 paths between sites, and 1 exchange with one surface atom, of which DFT followed the lowest if it came within about 0.6 eV of the hops. Every energy here is DFT's, but which sites a saddle joins, and the stability of each point in other directions, rest on that corrected potential.", "left_out": "The energies have no zero-point or thermal part, and no spin–orbit coupling. The cell is neutral, and the surface has no defects but those named."}, "known_errors": ["Against 5 measured barriers along steps, r²SCAN+rVV10's median error is 35% (0.27 eV), and against 10 measured Ehrlich–Schwoebel barriers it is 0.15 eV (120% of their mean size), with 0.68 eV the worst. PBEsol's are 39% and 136%, and RPBE's 30% and 98%. Always guessing the median measured value would err by 18% and 0.05 eV (44%), so both miss our marks. It was noticed afterwards that one measured descent probably counts from a trap at the step's brink. Counted so, r²SCAN+rVV10's median error falls to 0.10 eV (85%), which still misses. Real steps have kinks, at which descent can be easier. On flat faces, mostly of metals, r²SCAN+rVV10's barriers have a median error of 26% against 87 measurements, which misses our mark of 20%.", "Against 26 measured adsorption energies of metal atoms, nearly all on metals, r²SCAN+rVV10's median error is 26% (0.53 eV; always guessing the measured median gives 15%), and it binds too strongly in 21. That misses our mark of 10%.", "A harder search from other starts, begun on another potential, was made for 7 random cases of this sort (1 slower one had not ended, and may do worse). It changed none of 27 barriers by over 0.03 eV, and 1 more had a value in only one of the searches. Rearranged structures are only met by chance, and it met one over 0.1 eV below the usual search's lowest in none of those cases.", "In 4 random cases at steps, one more layer with a finer k-mesh and more vacuum changed barriers by a mean of 0.02 eV (4% of their mean size) and at most 0.05 eV, and adsorption energies by a mean of 0.01 eV (1% or less of their mean size) and at most 0.01 eV. It changed one case's Ehrlich–Schwoebel barriers by more, from +0.09 to -0.06 eV by a hop, and from -0.07 to -0.16 by exchange. Wider terraces weren't tried. "], "meanings": "An adsorption energy is from the clean slab and the free atom, and is negative where the atom binds. The terrace's hop runs along the step, between the first and second rows behind the edge's own. A barrier for descending counts from the lowest site at the brink, or from the terrace's if the brink has none. An Ehrlich–Schwoebel barrier is the descent's saddle less that of the terrace's hop. In an exchange the adatom takes the place of an atom of the edge, and pushes it out to the step's foot. Exchange on the terrace and along the foot isn't covered, though on some (100) faces it is the terrace's easier move.", "doubts": ["Some of these results are doubtful; see the notes after them."], "energies_eV": {"barrier for hopping on the terrace": {"PBEsol": 0.43, "r²SCAN+rVV10": 0.361, "RPBE": 0.366}, "barrier for hopping along the step's foot": {"PBEsol": 0.742, "r²SCAN+rVV10": 0.812, "RPBE": 0.715}, "barrier for descending by exchange": {"PBEsol": 0.697, "r²SCAN+rVV10": 0.823, "RPBE": 0.928}, "Ehrlich–Schwoebel barrier, by exchange": {"r²SCAN+rVV10": 0.294, "RPBE": 0.521}, "energy at the step's foot, from the terrace": {"PBEsol": -0.775, "r²SCAN+rVV10": -0.902, "RPBE": -0.59}, "adsorption energy at the step's foot": {"PBEsol": -8.325, "r²SCAN+rVV10": -7.606, "RPBE": -6.852}}, "agreement_between_methods": ["The barrier for hopping along the step's foot spans 0.097 eV among these 3 methods, or 13% of their mean size.", "The adsorption energy at the step's foot spans 1.473 eV among these 3 methods, or 19% of their mean size.", "Of descent by a hop and descent by exchange, descent by exchange is lower in PBEsol, r²SCAN+rVV10 and RPBE.", "They agree on the sign of each energy that more than one of them gives."], "rates_per_second": {"about": "At 25, 100, 250 and 400 °C, for crossing one copy of that saddle from the site that its barrier counts from, by transition-state theory with no tunnelling or recrossing. Every method takes PBEsol's prefactors, which treat the adatom alone, on a held slab, as a quantum harmonic oscillator. The prefactors haven't been checked against measurements, and an error of 0.1 eV in a barrier changes a rate 49-fold at 25 °C and 5.6-fold at 400 °C.", "hopping on the terrace": {"prefactor": "3.3e12, 3.2e12, 3.2e12, 3.2e12 (from vibrations of 2.9, 3.1 and 6.0 THz at the site, and 2.9 and 5.7 THz across the saddle)", "PBEsol": "1.8e5, 5.0e6, 2.3e8, 1.9e9", "r²SCAN+rVV10": "2.6e6, 4.3e7, 1.1e9, 6.4e9", "RPBE": "2.1e6, 3.7e7, 9.6e8, 5.9e9", "fastest_over_slowest": "15, 8.5, 4.6, 3.3"}, "hopping along the step's foot": {"prefactor": "3.4e12, 3.4e12, 3.4e12, 3.3e12 (from vibrations of 3.5, 3.8 and 4.5 THz at the site, and 3.3 and 5.5 THz across the saddle)", "PBEsol": "9.7e-1, 3.2e2, 2.4e5, 9.3e6", "r²SCAN+rVV10": "6.3e-2, 3.6e1, 5.0e4, 2.8e6", "RPBE": "2.8e0, 7.4e2, 4.3e5, 1.5e7", "fastest_over_slowest": "44, 20, 8.6, 5.3"}, "descending by a hop": {"prefactor": "2.6e12, 2.6e12, 2.6e12, 2.6e12 (from vibrations of 2.8, 3.2 and 6.1 THz at the site, and 4.3 and 5.0 THz across the saddle)", "PBEsol": "1.7e-2, 1.2e1, 2.1e4, 1.3e6", "r²SCAN+rVV10": "1.6e-3, 1.8e0, 5.6e3, 4.8e5", "RPBE": "9.5e-6, 3.0e-2, 3.0e2, 4.9e4", "fastest_over_slowest": "1.8e3, 3.9e2, 71, 27"}, "descending by exchange": {"prefactor": "3.3e12, 3.2e12, 3.2e12, 3.2e12 (assumed to be that for hopping on the terrace, so these rates may be tenfold off or more)", "PBEsol": "5.4e0, 1.3e3, 6.2e5, 1.9e7", "r²SCAN+rVV10": "4.0e-2, 2.5e1, 3.8e4, 2.2e6", "RPBE": "6.7e-4, 9.5e-1, 3.7e3, 3.6e5", "fastest_over_slowest": "8.0e3, 1.3e3, 1.7e2, 54"}}, "sites_and_saddles_in_PBEsol": {"terrace site": {"nearest_neighbours_A": "2 Hf at 2.50, 1 Hf at 2.53", "distance_beyond_the_edge's_row_A": -4.46, "height_over_the_edge's_row_A": 1.83, "most_displaced_atom_of_the_slab": "Hf, by 0.08 Å", "adatom's_Hirshfeld_moment_muB": 0.0, "change_in_the_work_function_eV": 0.0, "atoms_around_the_adatom_A": "Rh 0.00 0.00 0.00; Hf 1.57 -0.48 -1.89; Hf -1.57 -0.48 -1.89; Hf 0.00 2.18 -1.28; Hf 0.00 -3.14 -2.40; Hf 3.14 2.25 -1.28; Hf -3.14 2.25 -1.28"}, "saddle on the terrace": {"energy_over_the_terrace_site_eV": 0.43, "nearest_neighbours_A": "1 Hf at 2.46, 2 Hf at 2.57", "distance_beyond_the_edge's_row_A": -3.67, "height_over_the_edge's_row_A": 1.83, "most_displaced_atom_of_the_slab": "Hf, by 0.10 Å", "adatom's_Hirshfeld_moment_muB": 0.0, "change_in_the_work_function_eV": 0.0, "adatom's_rough_share_of_the_motion_along_the_path": 0.72, "atoms_around_the_adatom_A": "Rh 0.00 0.00 0.00; Hf 0.00 -1.24 -2.13; Hf 1.54 1.48 -1.42; Hf -1.55 1.48 -1.42; Hf 3.17 -1.27 -2.02; Hf -3.18 -1.27 -2.02; Hf 0.00 4.05 -0.94"}, "site at the brink": {"energy_over_the_terrace_site_eV": -0.028, "nearest_neighbours_A": "1 Hf at 2.45, 1 Hf at 2.52, 1 Hf at 2.53", "distance_beyond_the_edge's_row_A": -1.54, "height_over_the_edge's_row_A": 1.76, "most_displaced_atom_of_the_slab": "Hf, by 0.15 Å", "adatom's_Hirshfeld_moment_muB": 0.0, "change_in_the_work_function_eV": 0.04, "atoms_around_the_adatom_A": "Rh 0.00 0.00 0.00; Hf 0.00 2.04 -1.35; Hf -1.56 -0.62 -1.89; Hf 1.56 -0.62 -1.89; Hf -3.16 1.87 -1.34; Hf 3.16 1.87 -1.34; Hf 0.00 -3.34 -2.45"}, "saddle of the descent by a hop": {"energy_over_the_terrace_site_eV": 0.812, "nearest_neighbours_A": "1 Hf at 2.50, 1 Hf at 2.51, 1 Hf at 2.56, 1 Hf at 2.63, 1 Hf at 2.71", "distance_beyond_the_edge's_row_A": 1.39, "height_over_the_edge's_row_A": -0.57, "most_displaced_atom_of_the_slab": "Hf, by 1.84 Å, with its neighbours 1 Rh at 2.51, 1 Hf at 2.74, 1 Hf at 2.89, 1 Hf at 3.02, 1 Hf at 3.15 Å", "adatom's_Hirshfeld_moment_muB": 0.0, "change_in_the_work_function_eV": -0.02, "adatom's_rough_share_of_the_motion_along_the_path": 0.51, "atoms_around_the_adatom_A": "Rh 0.00 0.00 0.00; Hf 1.93 -1.54 0.37; Hf -2.45 -0.04 0.57; Hf -1.36 1.13 -1.84; Hf 1.88 0.94 -1.58; Hf 0.19 -1.68 -2.13; Hf 0.30 3.58 -0.97; Hf -2.89 -1.67 -2.10; Hf 0.24 -4.10 -0.34"}, "saddle of the descent by exchange": {"energy_over_the_terrace_site_eV": 0.668, "nearest_neighbours_A": "1 Hf at 2.47, 1 Hf at 2.50, 1 Hf at 2.58, 1 Hf at 2.77, 1 Hf at 2.79", "distance_beyond_the_edge's_row_A": -0.71, "height_over_the_edge's_row_A": 0.72, "most_displaced_atom_of_the_slab": "Hf, by 1.33 Å, with its neighbours 1 Rh at 2.50, 1 Hf at 2.72, 1 Hf at 2.91, 1 Hf at 3.02, 1 Hf at 3.25 Å", "adatom's_Hirshfeld_moment_muB": 0.0, "change_in_the_work_function_eV": 0.06, "adatom's_rough_share_of_the_motion_along_the_path": 0.43, "atoms_around_the_adatom_A": "Rh 0.00 0.00 0.00; Hf 1.00 -2.02 -1.02; Hf -1.37 2.02 -0.51; Hf 2.44 0.78 -0.32; Hf -2.12 -1.45 -1.04; Hf 0.62 0.60 -2.65; Hf -2.41 0.72 -3.03; Hf -4.02 0.81 -0.51"}, "site at the step's foot": {"energy_over_the_terrace_site_eV": -0.775, "nearest_neighbours_A": "2 Hf at 2.56, 2 Hf at 2.61", "distance_beyond_the_edge's_row_A": 2.05, "height_over_the_edge's_row_A": -0.41, "most_displaced_atom_of_the_slab": "Hf, by 0.09 Å", "adatom's_Hirshfeld_moment_muB": 0.0, "change_in_the_work_function_eV": 0.06, "atoms_around_the_adatom_A": "Rh 0.00 0.00 0.00; Hf 1.62 0.37 -1.95; Hf -1.62 0.37 -1.95; Hf 1.59 -2.06 0.01; Hf -1.59 -2.06 0.01; Hf 0.00 2.95 -1.28; Hf 0.00 -2.26 -2.46"}, "saddle along the step's foot": {"energy_over_the_terrace_site_eV": -0.032, "nearest_neighbours_A": "1 Hf at 2.42, 1 Hf at 2.54", "distance_beyond_the_edge's_row_A": 3.13, "height_over_the_edge's_row_A": -0.65, "most_displaced_atom_of_the_slab": "Hf, by 0.31 Å", "adatom's_Hirshfeld_moment_muB": 0.0, "change_in_the_work_function_eV": 0.03, "adatom's_rough_share_of_the_motion_along_the_path": 0.94, "atoms_around_the_adatom_A": "Rh 0.00 0.00 0.00; Hf 0.75 -0.77 -2.17; Hf -0.94 1.94 -1.35; Hf -2.27 -0.77 -1.72; Hf 0.61 -2.90 -0.12; Hf 2.17 1.82 -1.23; Hf -2.48 -3.22 -0.03"}}, "clean_surface": {"work_function_eV": {"PBEsol": 4.02, "r²SCAN+rVV10": 4.0, "RPBE": 3.8}, "largest_Hirshfeld_moment_of_an_atom_muB": {"PBEsol": 0.0, "r²SCAN+rVV10": 0.83, "RPBE": 0.3}}, "free_atom": {"moment_muB": {"PBEsol": 3.0, "r²SCAN+rVV10": 3.0, "RPBE": 3.0}}, "notes_on_the_results": {"doubts": ["For the clean slab, the program warned in r²SCAN+rVV10 that a lower magnetic order may exist.", "The clean slab is magnetic in r²SCAN+rVV10 (up to 0.83 μB on an atom) and RPBE (up to 0.30 μB on an atom), but not in PBEsol. That magnetism may be an error of the functional, which its values then carry."]}, "run_times": ["r²SCAN+rVV10 relaxation of a bulk metal in the DFT code (2 atoms): 16 s on 8 vCPUs (AMD EPYC).", "r²SCAN+rVV10 relaxation of a clean slab (108 atoms): 585 s on one H100.", "PBEsol relaxation of a bulk metal in the DFT code (2 atoms): 10 s on 8 vCPUs (AMD EPYC).", "PBEsol relaxation of a clean slab, 2 runs (108 atoms): 28 to 57 s each on one H100.", "search for sites and paths on the learned potential PET-MAD-S v1.6.0 (109 atoms): 356 s on 8 vCPUs (Intel Xeon).", "PBEsol single points that steer the search in the DFT code, 7 runs (109 atoms): 22 to 36 s each on one H100.", "search for sites and paths on the learned potential PET-OMAD-S v1.0.0, corrected to the DFT points so far, 3 runs (109 atoms): 404 to 719 s each on 8 vCPUs (AMD EPYC).", "PBEsol points that settle a minimum, and its search for lower states, in the DFT code, 3 runs (109 atoms): 71 to 79 s each on one H100.", "PBEsol points that settle a saddle, and its search for lower states, in the DFT code, 4 runs (109 atoms): 82 to 101 s each on one H100.", "PBEsol single point of a clean slab, with the search for lower states, in the DFT code (108 atoms): 55 s on one H100.", "PBEsol states of a free atom in the DFT code (1 atoms): 15 s on 8 vCPUs (AMD EPYC).", "PBEsol single points for the adatom's vibrations in the DFT code, 6 runs (109 atoms): 45 to 66 s each on one H100.", "r²SCAN+rVV10 single point of a clean slab, with the search for lower states, in the DFT code (108 atoms): 135 s on one H100.", "r²SCAN+rVV10 states of a free atom in the DFT code (1 atoms): 35 s on 8 vCPUs (AMD EPYC).", "r²SCAN+rVV10 points that settle a minimum, and its search for lower states, in the DFT code, 3 runs (109 atoms): 208 to 274 s each on one H100.", "r²SCAN+rVV10 points that settle a saddle, and its search for lower states, in the DFT code, 4 runs (109 atoms): 249 to 328 s each on one H100.", "RPBE relaxation of a bulk metal in the DFT code (2 atoms): 22 s on 8 vCPUs (AMD EPYC).", "RPBE relaxation of a clean slab, 2 runs (108 atoms): 113 to 248 s each on one H100.", "RPBE single point of a clean slab, with the search for lower states, in the DFT code (108 atoms): 318 s on one H100.", "RPBE states of a free atom in the DFT code (1 atoms): 13 s on 8 vCPUs (AMD EPYC).", "RPBE points that settle a minimum, and its search for lower states, in the DFT code, 3 runs (109 atoms): 255 to 419 s each on one H100.", "RPBE points that settle a saddle, and its search for lower states, in the DFT code, 4 runs (109 atoms): 291 to 500 s each on one H100."]}